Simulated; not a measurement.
{"formula": "Sr2BiGaO6", "space_group": "I4/m", "property": "surface energy and band edges", "of": {"face": "(1 1 0)", "termination": "half a plane of Sr2O2, with O at 1.61 Å beneath it as cut"}, "method": {"name": "r²SCAN on a slab, with HSE06 for the band edges that are marked so", "program": "dft", "known_error": "In our tests on ten faces, ionisation energies were on average 0.4 eV off in HSE06 and 0.8 in r²SCAN, and up to 1.1 and 1.7 too low (MgO), and seven faces' affinities 0.3 and 0.4 eV off on average, and up to 0.9 and 1.2; the surface energy is untested."}, "notes": ["The band edges are the crystal's own, and leave out the face's states in the gap.", "The cut leaves half of one plane on each side, and a face that ends in a whole plane can have very different values.", "The cut breaks 24.5 Sr–O (2.59 to 2.81 Å) and 6.1 Ga–O (1.97 Å) bonds per nm², besides 12.2 Sr–O (3.16 Å) contacts, for the two new faces together.", "The slab is bare and stoichiometric. A learned potential (PET-OMat) chose its cut and starting positions, from which r²SCAN relaxed it, with its middle held. A reconstruction may have been missed."], "caution": "Some of these results are doubtful; see the notes after them.", "values": {"surface_energy_J_per_m2": 1.28, "ionisation_energy_eV": 5.25, "electron_affinity_eV": 4.25, "ionisation_energy_hse06_eV": 5.98, "electron_affinity_hse06_eV": 4.22, "gap_at_face_eV": 0.63, "filled_surface_states_above_valence_top_eV": 0.37, "tensile_surface_stress_averaged_over_directions_N_per_m": 1.5, "outer_atoms_move_out_from_slab_middle_A": {"Sr": -0.28, "O": 0.07}}, "structure": {"cell": {"a": 5.623, "c": 8.225}, "sites": [["Sr", "4d", 0, 0.5, 0.25], ["Bi", "2a", 0, 0, 0], ["Ga", "2b", 0, 0, 0.5], ["O", "4e", 0, 0, 0.2544], ["O", "8h", 0.2058, 0.3096, 0]], "relaxed_in": "r²SCAN", "starting_structure": "a calculated one from the Alexandria database", "slab": {"atoms": 50, "thickness_A": 19.9, "surface_cell": {"a": 5.72, "b": 5.72, "gamma": 91.9}}}, "ground_state": {"method": "r²SCAN", "program": "dft", "energy_above_hull_meV_per_atom": 22, "magnetic_order": "none"}, "notes_on_the_results": {"notes": ["The surface stress isn't converged with thickness: a thinner slab gives 1.3 N/m.", "The values leave out spin–orbit coupling, which takes the crystal's gap from 1.00 to 1.02 eV, and can move both band edges.", "Another cut of this face, which the learned potential puts about as low or lower, wasn't calculated to the end or failed a check.", "The remaining notes are on the crystal's structure and ground state.", "At its size, the gap in r²SCAN is typically 20 to 40% too narrow, by our tests, and can be under half the real one."]}, "run_times": {"this_property": ["The learned potential PET-OMat, first guess at the structure, which DFT may not use (10 atoms): 8 s on 4 vCPUs (AMD EPYC).", "The learned potential PET-OMat, screening and relaxations of candidate slabs, 3 runs (at most 128 atoms): from 78 s (1 face) to 13 min (12 faces) on 16 vCPUs (AMD EPYC), summing to 17 min.", "r²SCAN single point, 11 runs: from 10 s (10 atoms, 1,700 k-points) to 74 s (100 atoms, 15 k-points, cell with vacuum) on 16 vCPUs, summing to 5.1 min.", "r²SCAN single point, 5 runs: from 19 s (30 atoms, 9 k-points, cell with vacuum) to 37 s (10 atoms, 225 k-points) on 4 vCPUs (Intel Xeon), summing to 2.3 min.", "r²SCAN relaxation in a fixed cell, 6 runs (cell with vacuum): from 12 s (30 atoms, 16 k-points, 5 steps) to 1.8 min (100 atoms, 12 k-points, 8 steps) on 16 vCPUs, summing to 4.0 min.", "r²SCAN single point with band energies, 3 runs (cell with vacuum): from 30 s (50 atoms, 25 k-points, bands at 20 k-points) to 5.2 min (100 atoms, 15 k-points, bands at 22 k-points) on 16 vCPUs, summing to 6.3 min.", "r²SCAN single point with band energies (10 atoms, 5×5×5 k-mesh, bands at 1 k-point): 14 s on 4 vCPUs (Intel Xeon).", "HSE06 single point with band energies (10 atoms, 5×5×5 k-mesh, bands at 2 k-points): 10 s on 16 vCPUs (AMD EPYC).", "HSE06 single point, 3 runs (cell with vacuum): from 31 s (30 atoms, 9 k-points) to 2.0 min (60 atoms, 6 k-points) on 16 vCPUs (Intel Xeon), summing to 3.1 min.", "Together these used 9.7 vCPU-hours.", "These runs were for 4 cuts of its faces together."]}}